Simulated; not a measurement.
{"material": "amorphous SiO₂/largely crystalline HfO₂ with an oxide layer of 50% Ac and 50% P", "family": "dipole layers between amorphous silica and largely crystalline hafnia", "design": {"dopant": "P", "codopant": "Ac", "share": 50}, "added_cations_1e14_per_cm2": {"Ac": 3.63, "P": 3.63}, "method": "Learned potentials made this structure. NEP89 quenched the two films, and PET-MAD relaxed them, and then, with every mass set to 25 u, melted the middle of the stack at 5000 K, held it at 3200 K for 4.5 ps, cooled it to 1400 K in 9 ps and then to 100 K, and relaxed it. r²SCAN at 500 eV (PAW, Γ point, dipole correction) then relaxed it for up to 12 steps, towards 0.12 eV/Å. Atoms tagged 0 stayed where the potentials put them, and those tagged 2 moved as one body. The undoped stacks' and crystalline oxides' values were calculated beforehand in the DFT code, with the same PAW files. A threshold shift is the vacuum step of a blank, which is the same stack with a layer of HfO₂, less this stack's. In trials with P alone, no chain of bonds joined the silica to the hafnia in 3 of 16 cells. The shift of such a cell is that of two separate faces with the oxide between them, and not of a bonded gate stack.", "check_against_measurements": "This method missed its check: for six elements, differences between mean shifts were 0.32 V off, where 0.25 was allowed and predicting no change gives 0.44. That supports a large change's direction, and not its size. The other quantities are unchecked. No measured shift was compared for Ac. No measured shift was compared for P.", "limits": "There is no silicon channel, gate metal or fixed charge, and the layer was put at the interface by hand. The potentials have no explicit long-range electrostatics. PET-MAD's energies favour large dipoles more than r²SCAN's do, so it probably exaggerates differences between layers. The slab's free faces can set its gap. The melt's height is fixed by an assumed volume for each oxide, which the added thickness mostly repeats.", "note": "This is one small glass. Its step scatters from glass to glass by 0.6 to 1.2 V, depending on the layer, so only the mean of many is a prediction. A state's shares are as the DFT code divides it among the atoms, and another division would give other shares.", "zero_of_the_shifts": "The blank only adds HfO₂ to HfO₂, which should shift nothing, yet its vacuum step lies 0.26 ± 0.05 V from that of the stack with no layer, for an unknown cause. So the zero of these shifts is unsure by about that much, and those from the blank were mostly more negative than the measured ones.", "threshold_shift_of_all_cells_V": {"mean": -0.328, "standard_error": 0.091, "cells": 127, "mean_from_the_stack_with_no_layer": -0.067}, "r2SCAN": {"vacuum_step_hafnia_less_silica_eV": -1.484, "slab_gap_eV": 4.426, "highest_filled_state_shares": {"O": 0.94, "Si": 0.01, "Hf": 0.04, "P": 0.0, "Ac": 0.01}, "lowest_empty_state_shares": {"O": 0.41, "Si": 0.0, "Hf": 0.59, "P": 0.0, "Ac": 0.0}, "threshold_shift_V": -0.293, "largest_force_left_eV_per_angstrom": 0.102, "dopants": {"Ac": {"effective_coordination_number": 5.49, "oxygen_bond_angstrom": 2.539, "share_of_its_oxygens_on_Si": 0.43, "share_of_its_oxygens_on_Hf": 0.62}, "P": {"effective_coordination_number": 3.95, "oxygen_bond_angstrom": 1.539, "share_of_its_oxygens_on_Si": 0.25, "share_of_its_oxygens_on_Hf": 0.56}}, "Si_O_Si_bridges": 40, "oxygens_on_one_Si": 16, "O_O_bonds": 0}, "structure_from_the_learned_potentials": {"cell_angstrom": [10.5, 10.5, 31.0], "elements": "O O Si O Si Si Si O O O O Si O O O O O O O Si O Si O Si O Si Si O O Si O Si O O O O O Si O O Si O Si Si O O Si O O O O Si Si O O O Si O Si O O O O O O O O Si O Si Si O O O O O Hf O O Hf Hf Hf O O Hf O O O O O Hf O O Hf Hf Hf Hf O O O O O Hf O Hf O O O Hf O O O O O O O Hf Hf Hf Hf Hf O Hf Hf O O O O O O Hf O O Hf O O O Hf O O Hf O O O P O O O Ac O P O Ac O O P O O O O P O O Ac O O Ac O", "tags": "101011100100100101101010100100100100001110111010000001001110011101100010112121111111211222211212121111211221211222221111112121111111211112211111111111111111111111111111", "positions_angstrom": [[3.487, 1.195, 10.188], [4.858, 1.587, 7.872], [4.897, 6.723, 9.693], [4.294, 5.002, 6.95], [0.01, 2.544, 11.935], [5.755, 2.023, 12.712], [2.234, 9.32, 15.986], [9.667, 4.363, 6.354], [8.791, 8.791, 8.498], [1.334, 1.786, 12.425], [9.619, 6.216, 8.018], [8.195, 3.984, 6.975], [4.198, 5.547, 10.58], [8.882, 0.385, 5.403], [7.023, 5.058, 6.619], [10.24, 3.035, 10.388], [2.601, 3.229, 6.138], [4.43, 1.335, 13.393], [6.63, 0.868, 11.913], [2.325, 1.642, 6.239], [3.635, 8.781, 16.654], [7.65, 1.052, 6.249], [2.936, 6.895, 14.7], [9.894, 7.629, 8.754], [6.895, 8.276, 12.952], [5.708, 5.776, 7.207], [1.197, 8.036, 6.478], [0.793, 9.068, 12.028], [0.794, 8.129, 8.076], [0.125, 5.529, 6.924], [5.669, 7.796, 10.647], [8.999, 10.402, 8.503], [2.305, 1.253, 7.842], [2.328, 10.02, 14.532], [0.942, 1.291, 5.496], [7.701, 0.554, 7.801], [5.988, 5.991, 8.794], [3.509, 1.893, 8.749], [9.251, 1.542, 12.3], [6.065, 5.788, 12.34], [4.812, 4.841, 11.905], [0.524, 9.231, 5.626], [5.813, 7.382, 12.198], [6.567, 8.538, 14.54], [10.403, 3.902, 12.87], [8.339, 3.732, 8.572], [0.423, 7.551, 11.812], [3.242, 3.494, 8.758], [4.696, 9.592, 7.315], [5.389, 7.23, 6.545], [7.774, 2.646, 6.196], [4.857, 0.524, 6.614], [4.173, 8.086, 7.223], [9.068, 10.062, 17.256], [3.883, 7.493, 8.716], [3.593, 0.827, 5.63], [8.75, 3.716, 10.122], [1.5, 0.148, 16.802], [9.28, 5.144, 12.722], [1.544, 5.079, 7.584], [6.196, 0.616, 5.715], [7.636, 2.668, 10.631], [5.235, 3.313, 11.862], [10.312, 7.337, 10.309], [0.556, 6.672, 5.857], [8.797, 0.306, 10.083], [9.952, 6.633, 12.747], [10.387, 0.167, 5.983], [2.803, 8.039, 6.362], [2.924, 4.26, 7.354], [8.077, 1.234, 11.209], [10.269, 0.291, 7.593], [5.067, 2.81, 22.021], [8.464, 1.005, 22.796], [6.048, 4.508, 23.773], [0.182, 4.029, 21.274], [1.773, 6.254, 24.75], [4.93, 6.291, 22.398], [3.223, 8.406, 21.03], [1.08, 5.997, 21.203], [3.365, 5.32, 19.001], [5.372, 1.071, 15.274], [2.657, 2.872, 16.315], [8.402, 7.929, 22.769], [9.458, 1.006, 24.528], [9.282, 1.887, 19.09], [5.05, 4.954, 20.039], [6.046, 1.008, 23.78], [8.244, 2.756, 24.875], [3.102, 8.006, 24.712], [6.936, 6.26, 23.155], [1.831, 6.418, 19.482], [1.065, 8.271, 16.521], [1.773, 9.752, 24.754], [4.036, 8.05, 22.846], [6.936, 2.757, 23.156], [1.648, 2.572, 20.952], [8.242, 6.25, 24.87], [7.333, 6.09, 21.101], [3.99, 3.13, 18.531], [0.35, 0.976, 21.331], [9.714, 6.24, 20.372], [9.46, 4.506, 24.515], [9.771, 4.306, 18.715], [6.435, 6.148, 19.043], [3.098, 1.004, 24.701], [0.021, 2.748, 23.812], [4.627, 7.095, 18.588], [6.936, 9.758, 23.158], [8.438, 4.484, 22.762], [2.459, 6.202, 22.841], [8.241, 9.752, 24.881], [0.02, 6.253, 23.814], [0.02, 9.752, 23.823], [6.045, 8.008, 23.782], [0.733, 4.501, 25.588], [3.964, 4.569, 22.804], [4.006, 0.997, 22.844], [0.37, 9.446, 17.954], [8.743, 4.497, 20.626], [5.813, 2.954, 19.988], [7.556, 7.784, 19.121], [9.458, 8.006, 24.524], [8.751, 7.982, 20.706], [3.1, 4.508, 24.7], [3.347, 5.382, 17.038], [9.848, 9.552, 19.866], [2.536, 9.864, 22.931], [7.577, 2.632, 21.136], [6.541, 2.401, 14.102], [4.45, 6.861, 16.475], [5.038, 9.8, 22.265], [0.732, 1.006, 25.597], [8.888, 0.796, 20.775], [1.908, 9.694, 19.189], [9.291, 0.621, 14.988], [7.136, 0.763, 16.267], [1.772, 2.753, 24.748], [0.732, 8.0, 25.595], [7.593, 9.769, 21.178], [1.471, 9.583, 21.132], [6.267, 5.727, 17.077], [0.482, 7.959, 21.613], [2.589, 2.731, 22.889], [3.92, 2.596, 17.082], [1.926, 6.77, 12.266], [8.327, 4.965, 13.994], [1.148, 2.634, 18.918], [0.964, 1.725, 15.03], [3.065, 1.026, 20.955], [10.222, 2.904, 18.362], [8.687, 4.966, 11.17], [2.795, 10.398, 11.998], [3.651, 5.16, 13.049], [5.879, 7.208, 15.056], [3.105, 6.626, 13.245], [5.799, 1.124, 19.454], [4.182, 1.036, 17.016], [2.734, 4.383, 20.938], [5.185, 3.058, 16.281], [8.386, 10.406, 15.943], [10.069, 2.727, 16.846], [7.923, 9.026, 15.329], [4.372, 9.752, 19.223], [5.536, 9.754, 14.63], [4.215, 7.636, 12.695], [7.503, 4.024, 15.923], [7.256, 4.175, 19.114]]}, "structure_after_r2SCAN": {"cell_angstrom": [10.5, 10.5, 31.0], "elements": "O O Si O Si Si Si O O O O Si O O O O O O O Si O Si O Si O Si Si O O Si O Si O O O O O Si O O Si O Si Si O O Si O O O O Si Si O O O Si O Si O O O O O O O O Si O Si Si O O O O O Hf O O Hf Hf Hf O O Hf O O O O O Hf O O Hf Hf Hf Hf O O O O O Hf O Hf O O O Hf O O O O O O O Hf Hf Hf Hf Hf O Hf Hf O O O O O O Hf O O Hf O O O Hf O O Hf O O O P O O O Ac O P O Ac O O P O O O O P O O Ac O O Ac O", "tags": "101011100100100101101010100100100100001110111010000001001110011101100010112121111111211222211212121111211221211222221111112121111111211112211111111111111111111111111111", "positions_angstrom": [[3.491, 1.205, 10.18], [4.858, 1.587, 7.872], [4.883, 6.708, 9.694], [4.294, 5.002, 6.95], [-0.024, 2.72, 11.92], [5.692, 2.04, 12.713], [1.689, 9.428, 15.938], [9.667, 4.363, 6.354], [8.791, 8.791, 8.498], [1.289, 1.984, 12.427], [9.619, 6.216, 8.018], [8.195, 3.984, 6.975], [4.16, 5.525, 10.542], [8.882, 0.385, 5.403], [7.023, 5.058, 6.619], [10.194, 3.192, 10.385], [2.601, 3.229, 6.138], [4.34, 1.308, 13.268], [6.673, 0.915, 12.0], [2.325, 1.642, 6.239], [3.044, 8.83, 16.654], [7.65, 1.052, 6.249], [2.549, 6.839, 14.569], [9.894, 7.629, 8.754], [6.447, 8.434, 13.088], [5.708, 5.776, 7.207], [1.197, 8.036, 6.478], [0.658, 9.017, 12.05], [0.794, 8.129, 8.076], [0.125, 5.529, 6.924], [5.591, 7.782, 10.686], [8.999, 10.402, 8.503], [2.305, 1.253, 7.842], [1.876, 10.176, 14.526], [0.942, 1.291, 5.496], [7.701, 0.554, 7.801], [5.988, 5.991, 8.794], [3.509, 1.893, 8.749], [9.262, 1.643, 12.302], [5.859, 5.85, 12.45], [4.699, 4.84, 11.909], [0.524, 9.231, 5.626], [5.542, 7.426, 12.256], [6.005, 8.568, 14.663], [10.245, 4.027, 12.89], [8.339, 3.732, 8.572], [0.24, 7.524, 11.82], [3.242, 3.494, 8.758], [4.696, 9.592, 7.315], [5.389, 7.23, 6.545], [7.774, 2.646, 6.196], [4.857, 0.524, 6.614], [4.173, 8.086, 7.223], [8.536, 10.127, 17.326], [3.883, 7.493, 8.716], [3.593, 0.827, 5.63], [8.664, 3.772, 10.134], [0.894, 0.171, 16.798], [9.06, 5.206, 12.752], [1.544, 5.079, 7.584], [6.196, 0.616, 5.715], [7.603, 2.654, 10.592], [5.207, 3.34, 11.85], [10.214, 7.3, 10.297], [0.556, 6.672, 5.857], [8.822, 0.336, 10.089], [9.694, 6.709, 12.761], [10.387, 0.167, 5.983], [2.803, 8.039, 6.362], [2.924, 4.26, 7.354], [8.084, 1.261, 11.227], [10.269, 0.291, 7.593], [4.301, 2.858, 21.965], [7.701, 1.072, 22.735], [5.276, 4.57, 23.716], [-0.575, 4.098, 21.209], [1.002, 6.316, 24.693], [4.165, 6.353, 22.349], [2.448, 8.426, 21.002], [0.33, 6.07, 21.119], [2.616, 5.388, 18.921], [4.973, 1.177, 15.254], [2.089, 2.911, 16.206], [7.634, 7.988, 22.716], [8.687, 1.068, 24.47], [8.542, 2.004, 19.062], [4.275, 4.99, 20.03], [5.275, 1.07, 23.723], [7.473, 2.817, 24.817], [2.331, 8.068, 24.654], [6.164, 6.322, 23.098], [1.037, 6.451, 19.368], [0.525, 8.314, 16.366], [1.002, 9.814, 24.696], [3.263, 8.109, 22.798], [6.165, 2.819, 23.098], [0.894, 2.636, 20.895], [7.471, 6.312, 24.813], [6.578, 6.132, 21.07], [3.37, 3.194, 18.419], [-0.412, 1.063, 21.277], [8.95, 6.314, 20.309], [8.688, 4.568, 24.458], [9.008, 4.389, 18.594], [5.653, 6.221, 19.069], [2.327, 1.066, 24.644], [-0.75, 2.81, 23.754], [3.852, 7.13, 18.595], [6.165, 9.82, 23.101], [7.674, 4.548, 22.711], [1.692, 6.25, 22.787], [7.47, 9.814, 24.823], [-0.751, 6.315, 23.757], [-0.751, 9.814, 23.766], [5.274, 8.07, 23.724], [-0.038, 4.563, 25.53], [3.197, 4.631, 22.734], [3.238, 1.057, 22.783], [-0.192, 9.373, 17.875], [7.998, 4.562, 20.568], [5.083, 3.014, 19.923], [6.72, 7.904, 19.147], [8.687, 8.068, 24.466], [8.002, 8.07, 20.657], [2.329, 4.57, 24.642], [2.651, 5.459, 16.97], [9.153, 9.6, 19.849], [1.768, 9.928, 22.88], [6.832, 2.715, 21.103], [6.292, 2.478, 14.171], [3.812, 6.902, 16.429], [4.273, 9.858, 22.2], [-0.039, 1.068, 25.54], [8.133, 0.864, 20.705], [1.225, 9.711, 19.174], [8.792, 0.422, 14.938], [6.677, 0.824, 16.274], [1.001, 2.815, 24.691], [-0.04, 8.062, 25.538], [6.855, 9.837, 21.148], [0.703, 9.645, 21.087], [5.557, 5.85, 17.117], [-0.26, 8.003, 21.587], [1.817, 2.797, 22.833], [3.354, 2.655, 16.964], [1.662, 6.606, 12.142], [8.105, 4.99, 14.008], [0.411, 2.737, 18.862], [0.353, 1.764, 14.938], [2.309, 1.088, 20.902], [9.487, 2.98, 18.288], [8.482, 4.998, 11.191], [2.592, 10.467, 12.006], [3.451, 5.116, 12.976], [5.32, 7.186, 15.031], [2.825, 6.551, 13.135], [5.167, 1.186, 19.418], [3.664, 1.111, 16.922], [1.968, 4.453, 20.872], [4.62, 3.158, 16.184], [7.869, 10.384, 15.984], [9.357, 2.76, 16.778], [7.329, 8.968, 15.544], [3.712, 9.779, 19.194], [4.981, 9.775, 14.823], [3.886, 7.61, 12.587], [7.024, 4.251, 15.952], [6.514, 4.258, 19.076]]}, "run_times": ["melt and quench of 2 cells with the learned potential PET-MAD, 64 runs (168 atoms): 2,144 to 7,727 s each on 4 vCPUs (AMD EPYC, Intel Xeon).", "r²SCAN relaxation, 127 runs (168 atoms): 392 to 2,006 s each on 16 vCPUs (AMD EPYC, Intel Xeon).", "HSE06 single point, 4 runs (168 atoms): 931 to 1,715 s each on 16 vCPUs (AMD EPYC, Intel Xeon)."]}